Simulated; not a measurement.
{"formula": "V3GaAl", "space_group": "C2/m", "property": "Bader charges", "method": {"name": "r²SCAN, with Bader's analysis of the density", "program": "our DFT code", "known_error": "In our tests on over 100 crystals, our DFT code's and VASP's mean charges of an element differed by 0.01 e in the median, and by about 0.3 e at most, in perchlorates, where our DFT code's match a calculation with all the electrons."}, "notes": ["Sites are numbered by element in the order of the structure's list, and are given only where an element's atoms differ by 0.05 e or more.", "A Bader charge is not an oxidation state: in a salt it's usually smaller, and in an alloy it also counts how the atoms share the space.", "Our own script averages the atoms' charges, and gives any maximum of the density on a bond between two like atoms of a non-metal or metalloid to those atoms.", "Electrons between the atoms, as in an electride, count as an atom's unless the density has a maximum there.", "The remaining notes are on the crystal's structure and ground state.", "r²SCAN can give a metal moments that are too large, or that the real one lacks, and can choose the wrong order.", "r²SCAN's large moments on V made several metals' volumes over 5% too large in our tests."], "structure": {"cell": {"a": 12.328, "b": 4.46, "c": 5.312, "beta": 100.33}, "sites": [["V", "4i", 0.0051, 0, 0.2555], ["V", "4i", 0.2051, 0, 0.5734], ["V", "4i", 0.4049, 0, 0.8624], ["Ga", "4i", 0.4026, 0, 0.3691], ["Al", "4i", 0.2009, 0, 0.0766]], "relaxed_in": "r²SCAN", "starting_structure": "a calculated one from the Alexandria database"}, "values": {"mean_charges_e": {"V": 0.3, "Ga": -0.88, "Al": -0.02}, "charges_of_unlike_sites_e": {"V1": 0.33, "V2": 0.28, "V3": 0.28}, "mean_basin_volumes_Å3": {"V": 13.3, "Ga": 17.5, "Al": 14.5}}, "ground_state": {"method": "r²SCAN", "program": "our DFT code", "energy_above_hull_meV_per_atom": 53, "magnetic_order": "antiferromagnetic"}, "run_times": {"this_property": ["Our DFT code, r²SCAN single point with Bader charges (20 atoms, 300 k-points, spin-polarised): 70 s on 16 vCPUs (AMD EPYC)."]}}